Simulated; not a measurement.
{"formula": "BaFeIrP2", "space_group": "I-4m2", "property": "plasma frequency and Fermi velocity", "method": {"name": "r²SCAN", "program": "The DFT code and BoltzTraP2 26.3.1", "known_error": "In our tests on 28 metals, its plasma frequencies missed the measured ones by 13% in the median and were mostly too high, most of all in the magnets Fe and FeSn, at 1.7 and 2.6 times the measured."}, "notes": ["BoltzTraP2 interpolated the bands from 195 irreducible k-points. The sums over the Fermi surface are at 300 K, without spin–orbit coupling, averaged over magnetic domains. The plasma frequency is Drude's, unscreened. All electrons are taken to have one mean free path λ, which isn't calculated. Correlations that make electrons heavier are left out.", "These are the figures of the magnetic order that is given, and can change much with that order.", "The remaining notes are on the crystal's structure and ground state.", "r²SCAN puts the magnetic metals Cr, Fe and Co too low in energy beside many of their compounds, so one that has been made can seem unstable, most of all where that element is among its competing phases.", "r²SCAN can give a metal moments that are too large, or that the real one lacks, and can choose the wrong order."], "caution": "The crystal's structure or ground state is in some doubt; see the notes after the results.", "values": {"plasma_frequency_eV": 2.3, "rms_fermi_velocity_1e5_m_per_s": 2.39, "resistivity_times_mean_free_path_1e-16_ohm_m2": 24.4, "lowest_plasma_frequency_eV": 1.75, "highest_plasma_frequency_eV": 2.54, "resistivity_times_mean_free_path_along_best_axis_1e-16_ohm_m2": 20.6, "resistivity_times_mean_free_path_along_worst_axis_1e-16_ohm_m2": 38.5}, "structure": {"cell": {"a": 3.96, "c": 12.5}, "sites": [["Ba", "2a", 0, 0, 0], ["Fe", "2c", 0, 0.5, 0.25], ["Ir", "2d", 0, 0.5, 0.75], ["P", "4e", 0, 0, 0.3455]], "relaxed_in": "r²SCAN", "starting_structure": "a calculated one from the Open Quantum Materials Database"}, "ground_state": {"method": "r²SCAN", "program": "dft", "energy_above_hull_meV_per_atom": 30, "magnetic_order": "antiferromagnetic"}, "notes_on_the_results": {"notes": ["The plasma frequency is 2.54 eV in the ab plane and 1.75 along c, with a root mean square of 2.30. On their own k-mesh, these sums have 0.70 states per eV and atom at the Fermi level.", "The resistivity times λ is 20.6 × 10⁻¹⁶ Ω m² in the ab plane and 38.5 along c, with a harmonic mean of 24.4.", "The remaining notes are on the crystal's structure and ground state.", "In its magnetic order, a distortion strains the crystal by up to 0.4%, which is averaged out in the structure that is given."]}, "run_times": {"this_property": ["r²SCAN single point with band energies, 3 runs (10 atoms, 504 k-points, spin-polarised): from 26 s (bands at 80 k-points) to 53 s (bands at 320 k-points) on 16 vCPUs (AMD EPYC), summing to 1.9 min.", "BoltzTraP2, band interpolation and Boltzmann transport, 2 runs (10 atoms, 8 bands): 3 s (195 irreducible k-points) and 4 s (80 irreducible k-points) on 4 vCPUs (AMD EPYC).", "Together these used 31 vCPU-minutes."]}}